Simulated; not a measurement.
{"material": "amorphous SiO₂/largely crystalline HfO₂ with an oxide layer of 50% Al and 50% In", "family": "dipole layers between amorphous silica and largely crystalline hafnia", "design": {"dopant": "Al", "codopant": "In", "share": 50}, "added_cations_1e14_per_cm2": {"Al": 3.63, "In": 3.63}, "method": "Learned potentials made this structure. NEP89 quenched the two films, and PET-MAD relaxed them, and then, with every mass set to 25 u, melted the middle of the stack at 5000 K, held it at 3200 K for 4.5 ps, cooled it to 1400 K in 9 ps and then to 100 K, and relaxed it. r²SCAN at 500 eV (PAW, Γ point, dipole correction) then relaxed it for up to 12 steps, towards 0.12 eV/Å. Atoms tagged 0 stayed where the potentials put them, and those tagged 2 moved as one body. The undoped stacks' and crystalline oxides' values were calculated beforehand in the DFT code, with the same PAW files. A threshold shift is the vacuum step of a blank, which is the same stack with a layer of HfO₂, less this stack's.", "check_against_measurements": "This method missed its check: for six elements, differences between mean shifts were 0.32 V off, where 0.25 was allowed and predicting no change gives 0.44. That supports a large change's direction, and not its size. The other quantities are unchecked. Measured with Al alone, in other stacks: +40 mV for each 10¹⁴/cm² (Suarez-Segovia et al., IEEE Electron Device Letters), and +0.12 V for 0.56 nm of its oxide (Zheng et al., IEEE Transactions on Electron Devices, 2022). No measured shift was compared for In.", "limits": "There is no silicon channel, gate metal or fixed charge, and the layer was put at the interface by hand. The potentials have no explicit long-range electrostatics. PET-MAD's energies favour large dipoles more than r²SCAN's do, so it probably exaggerates differences between layers. The slab's free faces can set its gap. The melt's height is fixed by an assumed volume for each oxide, which the added thickness mostly repeats.", "note": "This is one small glass. Its step scatters from glass to glass by 0.6 to 1.2 V, depending on the layer, so only the mean of many is a prediction. A state's shares are as the DFT code divides it among the atoms, and another division would give other shares.", "zero_of_the_shifts": "The blank only adds HfO₂ to HfO₂, which should shift nothing, yet its vacuum step lies 0.26 ± 0.05 V from that of the stack with no layer, for an unknown cause. So the zero of these shifts is unsure by about that much, and those from the blank were mostly more negative than the measured ones.", "threshold_shift_of_all_cells_V": {"mean": 0.037, "standard_error": 0.075, "cells": 128, "mean_from_the_stack_with_no_layer": 0.302}, "r2SCAN": {"vacuum_step_hafnia_less_silica_eV": -1.359, "slab_gap_eV": 2.89, "highest_filled_state_shares": {"O": 0.94, "Si": 0.0, "Hf": 0.05, "Al": 0.01, "In": 0.0}, "lowest_empty_state_shares": {"O": 0.48, "Si": 0.02, "Hf": 0.02, "Al": 0.01, "In": 0.46}, "threshold_shift_V": -0.536, "largest_force_left_eV_per_angstrom": 0.097, "dopants": {"Al": {"effective_coordination_number": 4.18, "oxygen_bond_angstrom": 1.772, "share_of_its_oxygens_on_Si": 0.4, "share_of_its_oxygens_on_Hf": 0.47}, "In": {"effective_coordination_number": 3.7, "oxygen_bond_angstrom": 2.054, "share_of_its_oxygens_on_Si": 0.6, "share_of_its_oxygens_on_Hf": 0.4}}, "Si_O_Si_bridges": 40, "oxygens_on_one_Si": 16, "O_O_bonds": 0}, "structure_from_the_learned_potentials": {"cell_angstrom": [10.5, 10.5, 29.0], "elements": "O O O O Si Si O Si Si Si Si O O Si O O O O Si O O O Si O O O Si Si O Si Si Si Si O O O O Si O O O Si O Si O O O O Si O O O O O O Si Si O Si O O O O O Si O O O O Si O O Hf O O O O O O O O O O O O O O Hf O Hf O Hf O O Hf O O O O O Hf Hf O Hf O O O O O Hf O Hf Hf Hf O Hf O Hf O Hf O O O O O O Hf Hf Hf O Hf O O O Hf Hf Hf O O O O Hf Hf O O O Al O O In In O O O Al Al O O O In O O Al In", "tags": "11100110101111110100100100100100010101110111101110000011010011101010010111211112112221122211221212112121222222211222121212121112221211212112111211111111111111111111", "positions_angstrom": [[9.882, 1.143, 11.177], [0.726, 6.922, 10.257], [6.463, 2.572, 16.222], [1.158, 9.436, 7.458], [10.282, 9.322, 8.264], [7.434, 6.937, 11.992], [3.565, 1.221, 12.693], [3.871, 9.848, 6.772], [10.343, 2.745, 11.24], [7.702, 5.45, 6.723], [3.796, 0.223, 9.686], [3.424, 6.998, 10.252], [1.93, 4.268, 13.854], [10.121, 7.973, 10.811], [8.918, 4.554, 17.807], [9.414, 3.424, 12.374], [6.388, 6.367, 6.524], [1.104, 0.271, 12.86], [8.786, 3.986, 9.117], [4.925, 8.612, 6.602], [10.223, 3.686, 9.884], [4.45, 1.598, 9.093], [5.206, 7.167, 7.285], [8.665, 0.052, 13.225], [5.641, 7.363, 8.85], [8.546, 9.056, 5.684], [9.578, 4.997, 16.333], [4.771, 2.083, 7.58], [7.656, 3.997, 5.989], [2.094, 6.026, 10.175], [1.164, 9.407, 5.846], [3.706, 4.853, 8.18], [9.131, 0.048, 6.087], [4.806, 4.985, 9.413], [3.899, 6.18, 7.245], [7.772, 3.872, 10.417], [9.299, 10.493, 7.717], [7.896, 3.948, 12.052], [5.837, 0.196, 13.444], [3.715, 9.092, 13.188], [9.624, 7.906, 7.803], [9.994, 10.49, 12.35], [0.44, 5.809, 16.557], [0.482, 10.059, 15.923], [4.757, 10.161, 10.916], [0.422, 7.996, 5.438], [2.386, 0.496, 10.469], [5.99, 6.737, 11.269], [4.981, 6.504, 10.043], [3.931, 3.467, 7.348], [6.352, 2.299, 7.448], [4.395, 0.877, 6.537], [0.125, 0.099, 5.38], [2.744, 9.601, 5.587], [10.338, 8.894, 14.963], [2.118, 1.199, 11.918], [9.46, 7.758, 6.168], [10.327, 8.854, 12.174], [7.792, 2.586, 6.794], [8.871, 6.288, 5.948], [8.64, 7.32, 10.932], [6.752, 3.066, 12.719], [2.786, 0.688, 18.23], [8.246, 1.367, 5.805], [4.476, 10.326, 12.539], [8.867, 2.793, 8.006], [1.406, 2.606, 11.661], [2.251, 5.004, 8.879], [7.91, 5.144, 8.329], [2.297, 5.584, 13.019], [3.472, 9.816, 8.36], [10.263, 9.269, 9.838], [1.988, 2.596, 18.436], [0.907, 7.42, 18.585], [1.506, 9.422, 23.617], [7.299, 8.033, 13.189], [0.129, 9.986, 17.505], [6.39, 4.09, 18.208], [5.903, 5.971, 19.695], [6.749, 5.924, 23.619], [3.23, 9.332, 19.951], [3.856, 3.8, 17.822], [1.821, 7.672, 21.8], [9.564, 9.427, 23.567], [9.56, 5.931, 23.574], [5.744, 0.531, 17.847], [2.034, 9.52, 15.925], [5.601, 0.674, 23.188], [4.351, 4.181, 21.607], [8.193, 5.927, 22.098], [5.742, 2.244, 19.725], [4.631, 7.626, 19.453], [4.351, 0.674, 21.602], [7.077, 4.176, 21.804], [7.227, 6.023, 18.091], [7.076, 0.675, 21.804], [3.329, 5.867, 19.773], [4.307, 5.934, 23.565], [8.737, 5.976, 19.878], [3.303, 2.522, 20.01], [5.605, 4.176, 23.191], [4.466, 0.607, 19.493], [7.075, 7.676, 21.806], [4.796, 4.162, 19.608], [1.824, 0.674, 21.8], [9.603, 0.675, 21.613], [9.563, 2.425, 23.568], [6.75, 9.426, 23.62], [1.822, 4.178, 21.794], [2.939, 9.423, 22.084], [4.308, 9.426, 23.557], [9.874, 0.712, 19.357], [1.961, 9.257, 18.303], [0.358, 0.674, 23.195], [9.602, 4.178, 21.615], [5.601, 7.675, 23.192], [7.795, 5.484, 12.61], [0.359, 4.174, 23.195], [8.552, 7.806, 17.866], [0.356, 7.672, 23.198], [10.429, 2.216, 17.825], [1.505, 5.92, 23.618], [5.724, 9.415, 19.733], [1.506, 2.427, 23.611], [7.336, 9.367, 15.638], [1.839, 2.916, 16.344], [7.042, 2.096, 18.168], [2.942, 5.925, 22.086], [8.191, 9.426, 22.096], [4.308, 2.426, 23.556], [9.881, 3.928, 19.523], [6.75, 2.425, 23.615], [3.315, 7.746, 17.88], [3.024, 5.641, 16.023], [8.193, 2.425, 22.094], [9.743, 7.88, 19.551], [2.94, 2.427, 22.082], [3.886, 6.048, 13.138], [0.612, 2.267, 20.035], [9.604, 7.672, 21.614], [1.194, 4.497, 18.825], [2.106, 6.004, 17.798], [7.058, 9.444, 18.175], [4.35, 7.674, 21.604], [8.457, 2.439, 19.832], [8.322, 0.589, 17.959], [2.707, 4.013, 15.333], [0.106, 0.945, 15.26], [1.36, 6.843, 13.368], [5.861, 2.234, 14.262], [8.754, 7.889, 15.673], [0.525, 9.578, 19.84], [6.042, 7.704, 17.887], [8.348, 5.959, 15.856], [0.15, 2.434, 16.069], [7.303, 9.675, 13.883], [4.437, 3.608, 15.075], [5.863, 5.58, 16.388], [8.411, 9.45, 19.893], [4.739, 6.143, 14.877], [2.1, 5.121, 11.48], [9.671, 3.682, 15.443], [5.303, 3.906, 16.662], [1.81, 8.716, 13.863]]}, "structure_after_r2SCAN": {"cell_angstrom": [10.5, 10.5, 29.0], "elements": "O O O O Si Si O Si Si Si Si O O Si O O O O Si O O O Si O O O Si Si O Si Si Si Si O O O O Si O O O Si O Si O O O O Si O O O O O O Si Si O Si O O O O O Si O O O O Si O O Hf O O O O O O O O O O O O O O Hf O Hf O Hf O O Hf O O O O O Hf Hf O Hf O O O O O Hf O Hf Hf Hf O Hf O Hf O Hf O O O O O O Hf Hf Hf O Hf O O O Hf Hf Hf O O O O Hf Hf O O O Al O O In In O O O Al Al O O O In O O Al In", "tags": "11100110101111110100100100100100010101110111101110000011010011101010010111211112112221122211221212112121222222211222121212121112221211212112111211111111111111111111", "positions_angstrom": [[9.906, 1.103, 11.2], [0.753, 6.887, 10.278], [6.636, 2.374, 16.17], [1.158, 9.436, 7.458], [10.282, 9.322, 8.264], [7.479, 6.891, 11.942], [3.627, 1.154, 12.676], [3.871, 9.848, 6.772], [10.382, 2.705, 11.227], [7.702, 5.45, 6.723], [3.824, 0.212, 9.674], [3.446, 6.974, 10.271], [2.093, 4.139, 13.838], [10.148, 7.947, 10.799], [9.105, 4.362, 17.739], [9.468, 3.405, 12.357], [6.388, 6.367, 6.524], [1.171, 0.202, 12.84], [8.786, 3.986, 9.117], [4.925, 8.612, 6.602], [10.233, 3.653, 9.875], [4.45, 1.598, 9.093], [5.206, 7.167, 7.285], [8.746, -0.007, 13.279], [5.641, 7.363, 8.85], [8.546, 9.056, 5.684], [9.778, 4.816, 16.269], [4.771, 2.083, 7.58], [7.656, 3.997, 5.989], [2.118, 5.998, 10.193], [1.164, 9.407, 5.846], [3.706, 4.853, 8.18], [9.131, 0.048, 6.087], [4.819, 4.974, 9.395], [3.899, 6.18, 7.245], [7.789, 3.866, 10.414], [9.299, 10.493, 7.717], [7.952, 3.922, 12.043], [5.92, 0.092, 13.395], [3.794, 9.02, 13.118], [9.624, 7.906, 7.803], [10.055, 10.442, 12.368], [0.654, 5.586, 16.545], [0.665, 9.887, 15.935], [4.816, 10.136, 10.867], [0.422, 7.996, 5.438], [2.425, 0.461, 10.465], [6.033, 6.676, 11.242], [4.998, 6.484, 10.038], [3.931, 3.467, 7.348], [6.352, 2.299, 7.448], [4.395, 0.877, 6.537], [0.125, 0.099, 5.38], [2.744, 9.601, 5.587], [10.511, 8.727, 14.98], [2.17, 1.154, 11.914], [9.46, 7.758, 6.168], [10.354, 8.799, 12.176], [7.792, 2.586, 6.794], [8.871, 6.288, 5.948], [8.666, 7.292, 10.875], [6.814, 3.038, 12.704], [3.012, 0.487, 18.199], [8.246, 1.367, 5.805], [4.548, 10.265, 12.49], [8.867, 2.793, 8.006], [1.444, 2.554, 11.655], [2.251, 5.004, 8.879], [7.91, 5.144, 8.329], [2.402, 5.48, 13.023], [3.472, 9.816, 8.36], [10.301, 9.248, 9.836], [2.2, 2.391, 18.395], [1.123, 7.23, 18.541], [1.752, 9.2, 23.579], [7.341, 7.979, 13.133], [0.325, 9.81, 17.516], [6.585, 3.89, 18.149], [6.123, 5.761, 19.651], [6.994, 5.702, 23.582], [3.456, 9.118, 19.912], [4.061, 3.602, 17.787], [2.066, 7.45, 21.762], [9.81, 9.205, 23.529], [9.806, 5.709, 23.536], [5.949, 0.33, 17.817], [2.218, 9.358, 15.917], [5.847, 0.452, 23.15], [4.597, 3.959, 21.569], [8.439, 5.705, 22.06], [5.971, 2.045, 19.685], [4.849, 7.421, 19.414], [4.596, 0.452, 21.564], [7.322, 3.954, 21.766], [7.426, 5.808, 18.043], [7.321, 0.453, 21.766], [3.551, 5.658, 19.737], [4.552, 5.712, 23.527], [8.967, 5.754, 19.834], [3.527, 2.311, 19.965], [5.851, 3.954, 23.154], [4.686, 0.414, 19.458], [7.321, 7.454, 21.768], [5.013, 3.953, 19.568], [2.07, 0.452, 21.762], [9.849, 0.454, 21.576], [9.808, 2.203, 23.531], [6.995, 9.204, 23.582], [2.067, 3.956, 21.756], [3.184, 9.201, 22.046], [4.554, 9.205, 23.519], [10.09, 0.501, 19.324], [2.182, 9.062, 18.276], [0.604, 0.452, 23.157], [9.848, 3.956, 21.577], [5.846, 7.453, 23.154], [7.867, 5.46, 12.584], [0.605, 3.952, 23.158], [8.771, 7.607, 17.815], [0.602, 7.451, 23.16], [10.619, 2.053, 17.798], [1.751, 5.698, 23.58], [5.943, 9.21, 19.702], [1.751, 2.206, 23.573], [7.461, 9.198, 15.619], [2.035, 2.724, 16.305], [7.246, 1.896, 18.111], [3.187, 5.703, 22.049], [8.437, 9.204, 22.058], [4.554, 2.204, 23.518], [10.086, 3.72, 19.462], [6.995, 2.203, 23.578], [3.53, 7.55, 17.844], [3.233, 5.452, 16.014], [8.439, 2.203, 22.056], [9.96, 7.672, 19.508], [3.186, 2.205, 22.044], [3.985, 5.969, 13.141], [0.836, 2.042, 19.991], [9.849, 7.45, 21.576], [1.412, 4.29, 18.817], [2.31, 5.799, 17.782], [7.264, 9.243, 18.149], [4.596, 7.452, 21.566], [8.674, 2.234, 19.786], [8.524, 0.388, 17.93], [2.885, 3.844, 15.298], [0.282, 0.762, 15.265], [1.443, 6.72, 13.393], [5.991, 2.093, 14.216], [8.896, 7.735, 15.624], [0.749, 9.364, 19.821], [6.254, 7.498, 17.852], [8.569, 5.788, 15.772], [0.339, 2.26, 16.044], [7.383, 9.572, 13.877], [4.604, 3.441, 15.039], [6.074, 5.387, 16.325], [8.634, 9.229, 19.857], [4.9, 6.008, 14.861], [2.166, 5.063, 11.475], [9.874, 3.497, 15.383], [5.493, 3.722, 16.618], [1.934, 8.596, 13.836]]}, "run_times": ["melt and quench of 2 cells with the learned potential PET-MAD, 64 runs (164 atoms): 1,983 to 5,738 s each on 4 vCPUs (AMD EPYC, Intel Xeon).", "r²SCAN relaxation, 128 runs (164 atoms): 97 to 1,461 s each on 16 vCPUs (AMD EPYC, Intel Xeon).", "HSE06 single point, 4 runs (164 atoms): 412 to 609 s each on 16 vCPUs (AMD EPYC)."]}